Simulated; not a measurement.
{"formula": "ZnV2O6", "space_group": "Pbcn", "property": "point defect", "of": {"defect": "interstitial H"}, "method": {"name": "HSE06 supercell at one k-point, with the atoms held where r²SCAN left them after a search in PBEsol, and corrected for its size", "program": "VASP 6.6.1, with our DFT code for the band gap and the permittivities, and pydefect 0.10.1 for the correction", "known_error": "This sort of defect wasn't checked systematically, but donors' levels deeper than 0.1 eV were 0.3 eV from measured ones on average, and anion vacancies' 0.5 eV."}, "notes": ["Charges from +1 to −1 were calculated, in a supercell of 144 atoms whose images lie 11.1 Å apart. There, at one mean-value k-point, away from Γ, VASP relaxed eleven defect structures with PBEsol, and then, with r²SCAN, the best at each charge that the defect held. A relaxation stops, often at its first step in the second functional, once it is predicted to gain under 4 meV more in the first or 8 meV in the second, and that gain is counted. One that runs out of steps may have up to 50 meV left. The size correction (after Kumagai and Oba) uses a static permittivity of 22 to 34 by axis.", "Only its likeliest places were calculated, so a lower one may have been missed. Only the nearest neighbours are listed, so longer bonds may be left out.", "In such a compound of V, HSE06's gap may be too wide as well as too narrow, and the levels' depths err with it.", "The remaining notes are on the crystal's structure and ground state.", "In our tests on thirteen oxides of pentavalent V, the gap in r²SCAN was from 13% narrower than the measured one to 30% wider, and more often wider."], "caution": "Some of these results are doubtful; see the notes after them.", "values": {"host_band_gap_eV": 3.51, "transition_levels": [{"charges": "+1/0", "above_valence_band_eV": 2.35, "below_conduction_band_eV": 1.16}]}, "structure": {"cell": {"a": 13.515, "b": 5.589, "c": 4.778}, "sites": [["Zn", "4c", 0, 0.188, 0.25], ["V", "8d", 0.1627, 0.3158, 0.7464], ["O", "8d", 0.0837, 0.1247, 0.5988], ["O", "8d", 0.0984, 0.3997, 0.0516], ["O", "8d", 0.2467, 0.3644, 0.4046]], "relaxed_in": "r²SCAN", "starting_structure": "a calculated one from the Materials Cloud three-dimensional crystals database, as copied in the data set Massive Atomic Diversity"}, "ground_state": {"method": "r²SCAN", "program": "our DFT code", "energy_above_hull_meV_per_atom": 11, "magnetic_order": "none"}, "notes_on_the_results": {"notes": ["VASP then ran HSE06 on two of the defect's structures and on the perfect cell, with the atoms held. Those are the states that were stable in r²SCAN or might become so, and the hybrid hasn't tested any other charge. The valence-band top is the perfect cell's highest level, moved by r²SCAN's step from its k-point to the true top, and the gap of 3.5 eV is HSE06's by our DFT code.", "As the Fermi level rises through the gap, the defect's charge goes from +1 to 0. (+1/0) lies 2.35 eV above the valence-band top and 1.16 eV below the conduction-band bottom. No negative state was found to be stable in the gap.", "Counting from the valence-band top, the study from r²SCAN's energies, in the same gap, has (+1/0) at 2.63 eV.", "At a charge of +1, it has 1 O at 1.01 Å. At a charge of 0, with one unpaired electron and 81% of the atoms' spin on one V, it has 1 O at 0.99 Å.", "At a charge of 0, HSE06 leaves a force of 0.8 eV/Å, net of any in the perfect cell, on an atom, so that state might gain up to some tenths of an eV by relaxing.", "The remaining notes are on the crystal's structure and ground state.", "Another structure of this formula, one from the Materials Project in space group C2/m, lies 6 meV per atom below the crystal."]}, "run_times": {"this_property": ["Our DFT code, r²SCAN single point (36 atoms, 24 k-points): 17 s on 4 vCPUs (AMD EPYC).", "Our DFT code, HSE06 single point with band energies (36 atoms, 24 k-points, bands at 6 k-points): 4.4 min on 16 vCPUs (AMD EPYC).", "Our DFT code, r²SCAN single point with band energies (36 atoms, 64 k-points, bands at 4 k-points): 8 s on 16 vCPUs (AMD EPYC).", "Our DFT code, r²SCAN DFPT Γ-point phonons, permittivity and Born charges with their ground state (36 atoms, 40 k-points, further k-points of its own for the field's response): 1.8 min on 16 vCPUs (AMD EPYC).", "pydefect, finite-size charge corrections, 12 runs: 2 to 3 s each on 4 vCPUs (AMD EPYC), summing to 32 s.", "Its runs, timed or not, include those on the perfect crystal, and the semilocal search for the defect's structures."]}}